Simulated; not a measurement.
{"formula": "Sc2CoNi", "space_group": "P4/mmm", "property": "relaxed structure and formation energy", "method": {"name": "r²SCAN", "program": "dft", "known_error": "On magnetic metals in our tests, it missed measured formation enthalpies by 0.08 eV per atom and volumes by 2% on average. Its competing phases and elements may have used one too. Put on one zero, their energies agreed within 0.13 meV per atom in nine of ten, but about one magnetic run in fifty ended in another state."}, "notes": ["A learned potential took the relaxation's first steps, and DFT finished it. No distortion of lower symmetry was looked for, except any that an order of spins or orbitals brings, so the crystal may be unstable against one.", "The hull is built from a list of measured and predicted phases of these elements, in the same method. Most of those were relaxed by a learned potential and then loosely by DFT, which in a few left the potential's cell as it was.", "In our tests the cohesive energies of 22 transition metals missed by 0.4 eV per atom on average, and a compound carries its elements' errors in proportion.", "The states at the Fermi level are averaged over about 0.1 eV.", "r²SCAN puts the magnetic metals Cr, Fe and Co too low in energy beside many of their compounds, so one that has been made can seem unstable, most of all where that element is among its competing phases. In our tests, the formation energies of CoSb, Co₂P, Zr₂Co, HfCo₂, FeGe, FeSi and Cr₃Si lay about 0.1 to 0.2 eV per atom above measured ones, but those of Pt's alloys with Cr or Fe (CrPt₃, FePt, FePt₃ and Fe₃Pt) lay about as far below.", "r²SCAN can give a metal moments that are too large, or that the real one lacks, and can choose the wrong order."], "values": {"formation_energy_eV_per_atom": -0.401, "energy_above_hull_meV_per_atom": 0, "cohesive_energy_eV_per_atom": 4.76, "band_gap_eV": 0.0, "states_at_fermi_level_per_eV_per_atom": 0.43, "unenhanced_sommerfeld_coefficient_mJ_per_K2_per_mol_of_atoms": 1.02, "density_g_per_cm3": 5.53, "volume_Å3_per_atom": 15.58, "magnetic_order": "ferromagnetic", "kind_of_order_is_decided_in_this_method": true, "net_moment_μB_per_formula_unit": 0.66, "dimensions_of_bonding": 3, "is_polar": false, "nearest_neighbours_Å": {"Sc–Co": 2.72, "Sc–Ni": 2.74}, "neighbours": {"Sc": "4 Co at 2.72 Å, 4 Ni at 2.74 Å and 6 Sc (1 at 3.09 and 5 at 3.16 Å)", "Co": "8 Sc at 2.72 Å, 2 Ni at 3.13 Å and 4 Co at 3.16 Å", "Ni": "8 Sc at 2.74 Å, 2 Co at 3.13 Å and 4 Ni at 3.16 Å"}, "lowest_mixture_of_other_formulas": [{"formula": "Sc3Co2Ni", "space_group": "P4/mmm", "share_of_atoms": 0.5, "formation_energy_eV_per_atom": -0.369, "structure_is_from": "Alexandria"}, {"formula": "Sc3CoNi2", "space_group": "P4/mmm", "share_of_atoms": 0.5, "formation_energy_eV_per_atom": -0.419, "structure_is_from": "Alexandria"}], "energy_above_that_mixture_meV_per_atom": -7}, "structure": {"cell": {"a": 3.158, "c": 6.25}, "sites": [["Sc", "2g", 0, 0, 0.2473], ["Co", "1c", 0.5, 0.5, 0], ["Ni", "1d", 0.5, 0.5, 0.5]], "relaxed_in": "r²SCAN", "before_relaxation": {"source": "a calculated one from the Alexandria database", "space_group": "P4/mmm", "cell": {"a": 3.135, "c": 6.345}, "sites": [["Sc", "2g", 0, 0, 0.2443], ["Co", "1c", 0.5, 0.5, 0], ["Ni", "1d", 0.5, 0.5, 0.5]]}}, "notes_on_the_results": {"notes": ["The formation energy is relative to hcp Sc (ferromagnetic in r²SCAN, unlike the real metal; the moments lower it by about 40 meV per atom), ferromagnetic fcc Co (lower in r²SCAN than its usual form) and ferromagnetic fcc Ni.", "Another structure of this formula, one from the Materials Project in space group Fm-3m, lies 12 meV per atom above the crystal.", "The relaxed crystal is itself among the listed phases, one from Alexandria."]}, "run_times": {"relaxation_and_ground_state": ["The learned potential PET-OMat, first guess at the structure, which DFT may not use (4 atoms): 9 s on 4 vCPUs (AMD EPYC).", "r²SCAN single point, 10 runs: from 7 s (4 atoms, 150 k-points, spin-polarised) to 25 s (8 atoms, 400 k-points, spin-polarised, light settings) on 4 vCPUs (AMD EPYC), summing to 2.2 min.", "r²SCAN single point, 3 runs (spin-polarised): from 13 s (8 atoms, 720 k-points) to 38 s (16 atoms, 338 k-points) on 16 vCPUs (AMD EPYC), summing to 67 s.", "r²SCAN relaxation (4 atoms, 576 k-points, spin-polarised, 5 steps): 17 s on 4 vCPUs (AMD EPYC).", "r²SCAN relaxation, 5 runs (spin-polarised): from 14 s (8 atoms, 300 k-points, 5 steps) to 38 s (16 atoms, 338 k-points, 4 steps) on 16 vCPUs (AMD EPYC), summing to 1.9 min.", "r²SCAN single point (8 atoms, 400 k-points, spin-polarised, light settings): 13 s on 4 vCPUs (AMD EPYC).", "r²SCAN single point (16 atoms, 250 k-points, spin-polarised, light settings): 23 s on 16 vCPUs (AMD EPYC).", "r²SCAN relaxation (8 atoms, 288 k-points, spin-polarised, 6 steps): 42 s on 16 vCPUs (AMD EPYC).", "r²SCAN single point with band energies (4 atoms, 3,388 k-points, bands at 306 k-points, spin-polarised): 20 s on 16 vCPUs (AMD EPYC).", "Together these used 83 vCPU-minutes."]}}